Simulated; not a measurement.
{"formula": "Cs2Bi2PuS6", "space_group": "C2/m", "property": "magnetic ground state among collinear orders", "method": {"name": "r²SCAN+rVV10", "program": "dft", "known_error": "On compounds of Ce, Yb and the actinides in our tests, it told rightly whether a magnet has a net moment or is an antiferromagnet in 29 of 41, and gave moments to 30 of 43 that have no magnetic order."}, "notes": ["The moments are spins alone, and a site's is that within a sphere whose radius is about 0.4 of its atom's shortest bond.", "A label such as S1 counts that element's sites, in the structure's order.", "The values with spin–orbit coupling rest on a further run, with no atom moved and the spins started along c. All the others leave it out. A small change in an actinide's spin doesn't show that the coupling matters little.", "A partly filled 5f shell has several states in r²SCAN, and a calculation can end in one that is up to 0.1 eV per atom above the lowest, with another gap and another ranking of the magnetic orders.", "The moments on plutonium are the spins alone, without the orbital moment, which opposes the spin and is usually as large or larger. The real moments on plutonium, and their order, may be quite different, or they may vanish. With five 5f electrons plutonium's real moment is about 1 μB at most, and with six it is zero, so a larger spin here doesn't mean a larger real moment.", "r²SCAN puts the filled 5f levels of plutonium too high and the empty ones too low, so the real gap may be much wider than r²SCAN's.", "The nearest spins form triangles, whose three spins can't all be opposed. So a non-collinear order, which this search leaves out, may be lower."], "caution": "Some of these results are doubtful; see the notes after them.", "structure": {"cell": {"a": 7.026, "b": 12.159, "c": 8.56, "beta": 106.59}, "sites": [["Cs", "4g", 0, 0.1704, 0], ["Bi", "4h", 0, 0.3326, 0.5], ["Pu", "2c", 0, 0, 0.5], ["S", "4i", 0.2545, 0, 0.3158], ["S", "8j", 0.2246, 0.1602, 0.685]], "relaxed_in": "r²SCAN+rVV10", "starting_structure": "a calculated one from the Alexandria database"}, "values": {"magnetic_order": "antiferromagnetic", "kind_of_order_is_decided_in_this_method": true, "net_moment_μB_per_formula_unit": 0.0, "site_moments_μB": {"Pu": [4.04, -4.04], "S1": [0.05, -0.05], "S2": [0.05, -0.05]}, "with_spin_orbit": {"sizes_of_spin_moments_μB": {"Pu": 3.82}}, "without_it_on_the_same_k_points": {"sizes_of_spin_moments_μB": {"Pu": 4.04}}, "list_of_orders": [{"order": "the ground state's order (spins opposed in 2/3 of the Pu–Pu pairs at 7.02 Å and all at 8.56 Å)", "energy_meV_per_magnetic_atom": -1.0}, {"order": "spins opposed in 2/3 of the Pu–Pu pairs at 7.02 Å and none at 8.56 Å", "energy_meV_per_magnetic_atom": -1.0}, {"order": "parallel spins", "energy_meV_per_magnetic_atom": 0}, {"order": "spins opposed in none of the Pu–Pu pairs at 7.02 Å and all at 8.56 Å", "energy_meV_per_magnetic_atom": 0.1}]}, "ground_state": {"method": "r²SCAN+rVV10", "program": "dft", "energy_above_hull_meV_per_atom": 2}, "notes_on_the_results": {"notes": ["By their coarse meshes of k-points, the list's energies can be several meV off.", "Spins are opposed in 2/3 of the Pu–Pu pairs at 7.02 Å and in all at 8.56 Å. With its spins parallel, the net moment is 4.00 μB per formula unit, which counts the spin outside the spheres too. The spins lie 7.0 Å or more apart and hardly couple, so they would be paramagnetic at all but the lowest temperatures.", "This is the lowest state found from six collinear starts. The list's distances and energies, per Pu, are from rougher runs with fewer k-points, on the structure relaxed from parallel spins. With the full k-points, and relaxed only where that promised a gain, this state lies 1.1 meV per Pu below parallel spins. Relaxing this order promised next to no gain, so its structure is the one to which the parallel start relaxed."]}}